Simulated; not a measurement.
{"formula": "LuAgW2O8", "space_group": "C2/m", "property": "electric field gradients and quadrupole couplings", "method": {"name": "r²SCAN", "program": "dft", "known_error": "In our tests on 74 crystals, 83 quadrupole couplings of various elements lay typically 10% from the measured ones, and within 25% four times in five, though small ones can be far off."}, "notes": ["The gradients are for atoms at rest. Vzz is the tensor's principal value of largest size. A coupling is the size of eQVzz/h, for the isotope's tabulated quadrupole moment Q (Stone, IAEA, INDC(NDS)-0833, 2021). A site's number counts its element's sites in the structure's order.", "Spin–orbit coupling is left out, which can move the gradients at and beside Lu and W. In our tests it moved some heavy elements' by next to nothing, and Bi's in Bi₂Se₃ by over half.", "We haven't compared a gradient at W1 and W2 with measurement, so the known error doesn't cover it.", "The remaining notes are on the crystal's structure and ground state.", "r²SCAN puts Cu's and Ag's filled d levels too high, so such a compound's gap is typically 0.8 to 1.5 eV too narrow, and can close.", "With spin–orbit coupling a gap in r²SCAN is usually too narrow, so it needn't be nearer the real one than the gap without."], "values": {"sites": {"Ag": {"Vzz_1e21_V_per_m2": -8.15, "asymmetry": 0.42}, "Lu": {"Vzz_1e21_V_per_m2": -12.9, "asymmetry": 0.25, "isotope": "175Lu", "quadrupole_coupling_size_MHz": 1087, "highest_NQR_line_MHz": 231}, "W1": {"Vzz_1e21_V_per_m2": 23.7, "asymmetry": 0.75}, "W2": {"Vzz_1e21_V_per_m2": 21.1, "asymmetry": 0.34}, "O1": {"Vzz_1e21_V_per_m2": 3.41, "asymmetry": 0.63, "Vzz_axis": "at 26° to its shortest bond (to W)", "isotope": "17O", "quadrupole_coupling_size_MHz": 2.11, "highest_NQR_line_MHz": 0.594}, "O2": {"Vzz_1e21_V_per_m2": -2.76, "asymmetry": 0.61, "Vzz_axis": "at 85° to its shortest bond (to W)", "isotope": "17O", "quadrupole_coupling_size_MHz": 1.71, "highest_NQR_line_MHz": 0.483}, "O3": {"Vzz_1e21_V_per_m2": -0.75, "asymmetry": 0.72, "Vzz_axis": "at 61° to its shortest bond (to W)", "isotope": "17O", "quadrupole_coupling_size_MHz": 0.465, "highest_NQR_line_MHz": 0.129}, "O4": {"Vzz_1e21_V_per_m2": 2.19, "asymmetry": 0.54, "Vzz_axis": "at 88° to its shortest bond (to W)", "isotope": "17O", "quadrupole_coupling_size_MHz": 1.36, "highest_NQR_line_MHz": 0.387}, "O5": {"Vzz_1e21_V_per_m2": -3.89, "asymmetry": 0.52, "Vzz_axis": "at 72° to its shortest bond (to W)", "isotope": "17O", "quadrupole_coupling_size_MHz": 2.41, "highest_NQR_line_MHz": 0.69}}}, "structure": {"cell": {"a": 9.77, "b": 10.635, "c": 7.157, "beta": 126.96}, "sites": [["Ag", "4i", 0.181, 0, 0.5182], ["Lu", "4g", 0, 0.1938, 0], ["W", "4h", 0, 0.3326, 0.5], ["W", "4i", 0.293, 0, 0.0295], ["O", "4i", 0.0577, 0, 0.8673], ["O", "4i", 0.4774, 0, 0.6616], ["O", "8j", 0.0471, 0.2326, 0.3477], ["O", "8j", 0.1692, 0.3687, 0.088], ["O", "8j", 0.2277, 0.3744, 0.7545]], "relaxed_in": "r²SCAN", "starting_structure": "a calculated one from the Materials Project"}, "ground_state": {"method": "r²SCAN", "program": "dft", "energy_above_hull_meV_per_atom": 0, "magnetic_order": "none"}, "notes_on_the_results": {"notes": ["By Löwdin's projections, O1's p orbital along the axis of Vzz holds 1.58 electrons, and the two across it 1.67 each on average; O2's p orbital along the axis of Vzz holds 1.72 electrons, and the two across it 1.65 each on average; O5's p orbital along the axis of Vzz holds 1.72 electrons, and the two across it 1.63 each on average. These counts move charge from anions to cations, so they compare only between sites with like neighbours, and to about 0.03 electron. In our tests an imbalance of under 0.2 electron followed the gradient poorly."]}, "run_times": {"this_property": ["r²SCAN single point with electric field gradients (24 atoms, 150 k-points): 31 s on 16 vCPUs (Intel Xeon).", "r²SCAN single point (24 atoms, 150 k-points): 18 s on 16 vCPUs (Intel Xeon).", "Together these used 13 vCPU-minutes."]}}